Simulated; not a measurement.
{"formula": "LaRhAsO", "space_group": "P4/nmm", "property": "orbital make-up of the electronic states", "method": {"name": "r²SCAN, with Löwdin's projections of the states", "program": "our DFT code", "known_error": "In our tests on 61 crystals, our DFT code and VASP agreed within 0.05 eV on a centre and 1 point on a share nine times in ten, but another choice of orbitals often changes a share by 10 to 60% of itself, and typically moves a centre by 0.1 eV, or by 0.3 for an early metal's d and 0.7 for a metal's p."}, "notes": ["Our DFT code projects the states on free atoms' orbitals, made orthogonal by Löwdin's method, and our own script averages over energy, so counts and shares are approximate.", "A shell's centre is the mean energy of the middle 80% of its filled states, over all its element's atoms, and its marks are the means around their 10% and 90% points. Its count includes its share of the bonds, so a formally empty shell has one too.", "What a shell has below the lowest energy that is counted, as in the 2s bands of N, O and F, is left out, so its count can be short.", "Energies are from the Fermi level, and states are counted down to −12 eV, or −17 for As 4s. A shell may have gaps between its marks, so its centre is a mean and needn't be a level. Weight in a distant band can pull a mark far out, and the centre too.", "Densities of states are of both spins, and are converged to about 5%, except beside narrow peaks and in dips. Those at the Fermi level are averaged over about 0.1 eV, so beside a steep edge they take in its tail.", "The rest of the states lies in shells that aren't named, such as most elements' outer s, or in no orbital, as between the atoms. Most metals' empty p shells aren't projected on, so their neighbours' counts and shares take in part of that weight.", "The d shell of La is wide enough to take in part of the neighbours' states, so its weight in the filled states and at the Fermi level can be too high.", "The f shell of La is empty in the free atom, so its count is mixed in from other states, and its weight in the filled states and at the Fermi level depends much on the projection."], "caution": "The crystal's structure or ground state is in some doubt; see the notes after the results.", "structure": {"origin_choice": 2, "cell": {"a": 4.124, "c": 8.594}, "sites": [["La", "2c", 0.25, 0.25, 0.3604], ["Rh", "2a", 0.75, 0.25, 0], ["As", "2c", 0.25, 0.25, 0.8476], ["O", "2b", 0.75, 0.25, 0.5]], "relaxed_in": "r²SCAN", "starting_structure": "a calculated one from the Alexandria database"}, "values": {"filled_shells": {"La 5d": {"electrons_per_atom": 1.3, "centre_eV": -4.47, "lower_mark_eV": -5.5, "upper_mark_eV": -1.7}, "La 4f": {"electrons_per_atom": 0.2, "centre_eV": -3.64, "lower_mark_eV": -5.0, "upper_mark_eV": -1.0}, "Rh 4d": {"electrons_per_atom": 8.2, "centre_eV": -3.32, "lower_mark_eV": -5.4, "upper_mark_eV": -1.5}, "As 4s": {"electrons_per_atom": 1.6, "centre_eV": -12.15, "lower_mark_eV": -12.7, "upper_mark_eV": -7.9}, "As 4p": {"electrons_per_atom": 3.5, "centre_eV": -4.3, "lower_mark_eV": -5.9, "upper_mark_eV": -1.4}, "O 2p": {"electrons_per_atom": 4.7, "centre_eV": -4.37, "lower_mark_eV": -5.2, "upper_mark_eV": -3.5}}, "states_at_the_fermi_level_per_eV_per_atom": 0.38, "mean_states_per_eV_per_atom_in_ranges_from_the_fermi_level": {"−1.5 to 0 eV": 0.21, "−0.3 to 0 eV": 0.37, "0 to 0.3 eV": 0.44, "0 to 1.5 eV": 0.47}, "shares_at_the_fermi_level_percent": {"Rh 4d": 52, "As 4p": 27, "La 5d": 10, "La 4f": 3, "O 2p": 2, "the rest": 6}, "states_at_the_fermi_level_per_eV_per_atom_of_its_element": {"La 5d": 0.15, "La 4f": 0.048, "Rh 4d": 0.8, "As 4s": 0.005, "As 4p": 0.41, "O 2p": 0.029}}, "ground_state": {"method": "r²SCAN", "program": "our DFT code", "energy_above_hull_meV_per_atom": 0, "magnetic_order": "ferromagnetic", "kind_of_order_is_decided_in_this_method": false}, "notes_on_the_results": {"notes": ["Within 1.5 eV of the Fermi level the density of states, per eV and atom and averaged over about 0.1 eV, is highest (0.68) at +0.90 eV. It stays above half of that from −0.18 to +1.13 eV. Within 1.5 eV of the Fermi level it is lowest (0.11) at −0.85 eV.", "The remaining notes are on the crystal's structure and ground state.", "The magnetic order is undecided, since the lowest states are too close to rank with confidence. DFT often gives a metal weak moments that the real one lacks, so this one's may not be real."]}, "run_times": {"this_property": ["Our DFT code, r²SCAN single point with density of states (8 atoms, 324 k-points, 2,048-point k-mesh for the density of states, spin-polarised): 24 s on 16 vCPUs (AMD EPYC)."]}}